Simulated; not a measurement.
{"material": "amorphous Si₇₄Ca₂₆ oxynitride with 35% N", "family": "silicate glasses and oxynitrides", "design": {"base": "Si", "second": "Ca", "second_percent": 26, "third": null, "third_percent": 0, "fourth": null, "fourth_percent": 0, "nitrogen": 35}, "nominal_atomic_percent": {"Ca": 10.48, "N": 20.89, "O": 38.8, "Si": 29.83}, "method": "One cell of this glass, which learned potentials quenched from the melt and DFT then relaxed. One cell's values scatter about the glass's. Springs kept the hot anions from pairing. So fast a quench leaves more disorder than a real glass has, and the composition may really crystallise or unmix. VASP then calculated the cells in r²SCAN+rVV10 at one k-point, without spin. A cell counts as relaxed if no force is over 0.15 eV/Å. A learned potential proposes how the ions follow a strain or a field, and directions in which it slides are pinned. That can leave one cell's modulus a fifth too high. The moduli are Voigt's averages, an upper bound. Neighbours are counted within 1.32 times the cation's usual distance to its three nearest anions, and their means are over the cations. The mean bond length averages each kind of bond's median. The formation energy is from the elements' crystals and molecules, whose runs had their own cutoff and k-meshes, with no correction. The electrons' responses are plain r²SCAN's. The spectrum is of independent electrons on a finer mesh, with the empty bands raised by HSE06's shift. Tauc's line is fitted where α is 30,000 to 200,000 per cm, and no gap is given where it ends well below the cells' lowest transitions. The index is at 633 nm, from ε∞ in a finite field, with that spectrum's dispersion.", "check_against_measurements": {"summary": "Against measurements on dense films and bulk glasses of oxides and oxynitrides, this method's mean error, and its root-mean-square error in a change, were: density 1% low and 5% (45 cases); Young's modulus 18% low and 21% (29 cases); index 1% high and 3% (34 cases); dielectric constant κ 3% low and 37% (76 cases); Tauc gap 13% low and 23% (31 cases, and 1 with no value). Over amorphous materials of all sorts, they were 1% high and 2% for 50 bond lengths, and 1% high and 13% for 53 coordination numbers. No formation energy or thermal conductivity was compared.", "properties": {"density": {"bar": "met", "least_change_taken_as_resolved": "12%"}, "Young's modulus": {"bar": "missed, with an error in a change of 21% (23% among films), against a bar of 11% and 64% for predicting no change", "least_change_taken_as_resolved": "26%"}, "refractive index": {"bar": "missed, with an error in a change of 4.1% among films, against a bar of 3.5% and 19% for predicting no change", "least_change_taken_as_resolved": "7%"}, "dielectric constant κ": {"bar": "missed, with an error in a change of 37% (45% among films), against a bar of 15% and 90% for predicting no change", "least_change_taken_as_resolved": "57%"}, "Tauc gap": {"bar": "missed, with an error in a change of 23%, against a bar of 9% and 39% for predicting no change", "least_change_taken_as_resolved": "26%"}, "mean bond length": {"bar": "missed, with an error in a change of 2.7% among films, against a bar of 2% and 22% for predicting no change", "least_change_taken_as_resolved": "4%"}, "mean coordination number": {"bar": "missed, with an error in a change of 13% (15% among films), against a bar of 10% and 69% for predicting no change", "least_change_taken_as_resolved": "17%"}}}, "atoms_in_the_cell": {"Ca": 11, "N": 22, "O": 40, "Si": 31}, "density_g_per_cm3": 2.762, "youngs_modulus_gpa": 102.917, "mean_coordination": 4.524, "mean_bond_length_angstrom": 1.928, "formation_energy_ev_per_atom": -2.362, "static_dielectric_constant": 7.768, "refractive_index": 1.735, "tauc_gap_ev": 5.562, "bulk_modulus_gpa": 83.505, "shear_modulus_gpa": 39.749, "electronic_dielectric_constant": 2.948, "hse06_gap_between_levels_at_gamma_ev": 4.775, "failures": [], "structure_from_the_learned_potential": {"cubic_cell_side_angstrom": 11.1, "positions_angstrom": {"Ca": [[7.226, 7.697, 8.244], [7.036, 4.999, 6.352], [3.955, 6.796, 6.338], [10.762, 3.564, 3.098], [3.305, 3.15, 10.484], [2.525, 9.841, 7.068], [7.325, 8.318, 0.145], [11.084, 8.43, 2.322], [11.078, 1.9, 10.677], [1.514, 1.576, 5.474], [7.465, 3.915, 2.604]], "N": [[8.678, 10.478, 8.151], [8.533, 2.041, 9.498], [3.923, 3.057, 3.79], [10.724, 10.747, 3.747], [10.607, 8.34, 8.006], [8.86, 9.696, 5.53], [0.801, 10.287, 1.125], [3.657, 2.257, 6.402], [0.1, 10.817, 6.721], [10.975, 6.076, 6.064], [2.038, 0.91, 3.235], [5.323, 4.666, 1.859], [6.441, 3.117, 5.024], [4.553, 7.171, 4.077], [7.01, 8.501, 3.69], [6.439, 0.706, 9.513], [4.249, 10.706, 11.059], [10.625, 1.538, 1.978], [1.856, 4.414, 7.424], [8.971, 2.065, 4.225], [8.892, 6.999, 9.883], [6.597, 5.903, 10.543]], "O": [[4.154, 4.087, 8.632], [8.427, 10.782, 10.934], [8.932, 8.013, 1.654], [2.277, 5.737, 5.053], [8.474, 3.138, 6.802], [10.608, 3.409, 8.385], [3.345, 9.321, 5.151], [1.249, 3.821, 10.183], [6.083, 9.153, 9.51], [4.237, 5.535, 10.615], [2.137, 7.799, 3.222], [9.218, 4.855, 4.174], [6.633, 9.462, 6.47], [8.77, 4.563, 0.501], [0.335, 5.98, 3.332], [5.702, 5.978, 8.063], [0.285, 8.588, 5.35], [9.509, 7.451, 4.058], [8.311, 0.105, 2.496], [10.819, 10.615, 9.595], [7.38, 0.909, 6.252], [3.987, 10.781, 8.662], [0.723, 3.611, 5.05], [7.11, 1.814, 0.764], [4.468, 4.569, 6.099], [2.017, 9.652, 9.792], [6.34, 10.279, 1.283], [5.974, 3.472, 9.98], [0.208, 5.968, 9.03], [4.053, 9.42, 2.488], [3.163, 2.873, 1.547], [7.248, 6.22, 2.972], [1.991, 7.639, 7.135], [8.29, 4.636, 8.873], [2.149, 1.219, 10.08], [0.096, 8.153, 10.692], [2.674, 5.236, 2.463], [5.541, 7.333, 1.461], [7.573, 7.125, 6.053], [4.669, 0.848, 2.371]], "Si": [[8.99, 3.27, 8.346], [8.124, 0.329, 9.419], [5.88, 7.242, 3.119], [7.84, 2.265, 5.449], [7.879, 10.557, 6.625], [8.268, 5.479, 10.381], [9.56, 0.896, 3.199], [4.758, 3.063, 5.276], [3.478, 3.727, 7.216], [3.57, 8.544, 3.789], [5.312, 10.533, 9.667], [4.732, 10.547, 1.572], [10.552, 10.017, 5.303], [7.52, 8.564, 5.327], [5.373, 5.084, 9.41], [7.555, 0.255, 1.124], [2.955, 10.964, 9.997], [1.134, 4.872, 5.936], [10.463, 7.313, 9.44], [3.886, 4.121, 2.449], [6.904, 2.221, 10.245], [10.193, 6.043, 4.527], [0.697, 0.318, 2.408], [8.274, 7.544, 3.003], [0.633, 9.703, 10.691], [10.406, 10.083, 8.053], [0.443, 7.625, 6.696], [0.75, 4.451, 8.814], [1.974, 6.204, 3.524], [5.414, 5.843, 0.679], [3.374, 1.75, 2.796]]}}, "structure_relaxed_by_dft": {"cubic_cell_side_angstrom": 11.075, "positions_angstrom": {"Ca": [[7.226, 7.678, 8.212], [7.005, 4.992, 6.337], [3.958, 6.797, 6.336], [10.713, 3.561, 3.091], [3.327, 3.132, 10.466], [2.515, 9.813, 7.06], [7.308, 8.297, 0.139], [11.058, 8.395, 2.28], [11.073, 1.902, 10.655], [1.499, 1.577, 5.474], [7.435, 3.903, 2.598]], "N": [[8.65, 10.444, 8.134], [8.525, 2.04, 9.472], [3.915, 3.047, 3.78], [10.699, 10.704, 3.725], [10.588, 8.324, 8.001], [8.833, 9.678, 5.517], [0.83, 10.268, 1.115], [3.655, 2.253, 6.388], [0.086, 10.802, 6.704], [10.94, 6.06, 6.065], [2.03, 0.899, 3.25], [5.303, 4.654, 1.847], [6.435, 3.111, 5.0], [4.531, 7.13, 4.059], [6.982, 8.482, 3.67], [6.432, 0.711, 9.501], [4.236, 10.673, 11.028], [10.604, 1.529, 1.973], [1.855, 4.406, 7.413], [8.975, 2.066, 4.22], [8.87, 6.988, 9.864], [6.578, 5.899, 10.52]], "O": [[4.156, 4.072, 8.612], [8.417, 10.747, 10.921], [8.91, 8.006, 1.642], [2.273, 5.721, 5.049], [8.471, 3.139, 6.78], [10.596, 3.414, 8.373], [3.344, 9.278, 5.156], [1.273, 3.81, 10.167], [6.086, 9.132, 9.48], [4.216, 5.532, 10.585], [2.124, 7.783, 3.216], [9.174, 4.849, 4.177], [6.601, 9.443, 6.45], [8.743, 4.547, 0.507], [0.325, 5.962, 3.338], [5.697, 5.973, 8.037], [0.293, 8.572, 5.35], [9.486, 7.444, 4.046], [8.283, 0.096, 2.512], [10.782, 10.602, 9.577], [7.361, 0.918, 6.245], [3.988, 10.758, 8.63], [0.713, 3.603, 5.038], [7.099, 1.81, 0.775], [4.47, 4.566, 6.077], [2.001, 9.629, 9.732], [6.324, 10.242, 1.27], [5.967, 3.473, 9.974], [0.223, 5.964, 9.024], [4.04, 9.393, 2.486], [3.131, 2.854, 1.544], [7.231, 6.204, 2.943], [1.995, 7.609, 7.125], [8.265, 4.631, 8.852], [2.147, 1.221, 10.036], [0.093, 8.14, 10.685], [2.655, 5.219, 2.452], [5.514, 7.329, 1.448], [7.557, 7.113, 6.026], [4.66, 0.844, 2.366]], "Si": [[8.977, 3.269, 8.327], [8.118, 0.325, 9.406], [5.858, 7.226, 3.103], [7.834, 2.265, 5.435], [7.849, 10.536, 6.611], [8.248, 5.472, 10.361], [9.542, 0.889, 3.192], [4.753, 3.049, 5.263], [3.475, 3.722, 7.197], [3.561, 8.512, 3.783], [5.31, 10.512, 9.639], [4.72, 10.516, 1.568], [10.526, 9.994, 5.285], [7.495, 8.556, 5.299], [5.362, 5.081, 9.386], [7.54, 0.247, 1.133], [2.948, 10.934, 9.963], [1.125, 4.861, 5.931], [10.441, 7.301, 9.429], [3.87, 4.106, 2.439], [6.902, 2.223, 10.227], [10.157, 6.035, 4.53], [0.702, 0.311, 2.402], [8.25, 7.531, 2.991], [0.633, 9.689, 10.661], [10.376, 10.062, 8.034], [0.444, 7.605, 6.694], [0.768, 4.451, 8.805], [1.968, 6.186, 3.52], [5.387, 5.84, 0.674], [3.361, 1.741, 2.798]]}}, "run_times": ["melt and quench on the learned potential PET-MAD-S 1.6 (with VASP's single points, to correct its pressure), 6 runs (97 to 104 atoms): 4,224 to 8,028 s each on 4 vCPUs (AMD EPYC).", "r²SCAN+rVV10 relaxation in VASP, 6 runs (97 to 104 atoms): 223 to 2,918 s each on 16 vCPUs (AMD EPYC, Intel Xeon).", "r²SCAN response to a field in VASP, 4 runs (97 to 104 atoms): 897 to 1,979 s each on 16 vCPUs (AMD EPYC, Intel Xeon).", "r²SCAN+rVV10 force constants in VASP, 4 runs (97 to 104 atoms): 477 to 1,005 s each on 16 vCPUs (AMD EPYC, Intel Xeon).", "r²SCAN+rVV10 elastic constants in VASP, 6 runs (97 to 104 atoms): 618 to 1,439 s each on 16 vCPUs (AMD EPYC, Intel Xeon).", "HSE06 levels in VASP, 4 runs (97 to 104 atoms): 109 to 413 s each on 16 vCPUs (AMD EPYC, Intel Xeon).", "r²SCAN optical spectrum in VASP, 4 runs (97 to 104 atoms): 509 to 714 s each on 16 vCPUs (AMD EPYC, Intel Xeon)."]}